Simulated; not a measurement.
{"formula": "PaNp4S10", "space_group": "I4/m", "property": "relaxed structure and formation energy", "method": {"name": "r²SCAN", "program": "dft", "known_error": "On compounds of Pa to Cm in our tests, with or without rVV10, it missed over 50 measured formation enthalpies by 0.07 to 0.08 eV per atom and 147 volumes by 2.2% on average."}, "notes": ["A learned potential took the relaxation's first steps, and DFT finished it. No distortion of lower symmetry was looked for, except any that an order of spins or orbitals brings, so the crystal may be unstable against one.", "The values with spin–orbit coupling rest on a further run, with no atom moved and the spins started along c. All the others leave it out. With Pa to Cm we haven't tested the coupling's effect on the formation energy against measurement, and it can differ much between functionals and between programs.", "The hull is built from a list of measured and predicted phases of these elements, in the same method. Most of those were relaxed by a learned potential and then loosely by DFT, which in a few left the potential's cell as it was.", "In our tests the cohesive energies of Th to Cm missed by up to 1 eV per atom.", "The states at the Fermi level are averaged over about 0.1 eV.", "A label such as S1 counts that element's sites, in the structure's order.", "Our list of phases has no other structure of this formula, so none was compared.", "Few compounds of Pa have been made, so a missing competing phase is likelier than usual.", "A partly filled 5f shell has several states in r²SCAN, and a calculation can end in one that is up to 0.1 eV per atom above the lowest, with another gap and another ranking of the magnetic orders.", "The moments on neptunium are the spins alone, without the orbital moment, which opposes the spin and is usually as large or larger. The real moments on neptunium, and their order, may be quite different, or they may vanish.", "Protactinium and neptunium have no stable isotopes, so this crystal is radioactive.", "r²SCAN can give a metal moments that are too large, or that the real one lacks, and can choose the wrong order."], "caution": "Some of these results are doubtful; see the notes after them.", "structure": {"cell": {"a": 10.299, "c": 6.509}, "sites": [["Pa", "2a", 0, 0, 0], ["Np", "8h", 0.1995, 0.401, 0], ["S", "4d", 0, 0.5, 0.25], ["S", "16i", 0.1001, 0.1965, 0.2465]], "relaxed_in": "r²SCAN", "before_relaxation": {"source": "a calculated one from the Alexandria database", "space_group": "I4/m", "cell": {"a": 10.197, "c": 6.45}, "sites": [["Pa", "2a", 0, 0, 0], ["Np", "8h", 0.1986, 0.4013, 0], ["S", "4d", 0, 0.5, 0.25], ["S", "16i", 0.1003, 0.1982, 0.2483]]}}, "values": {"formation_energy_eV_per_atom": -1.914, "energy_above_hull_meV_per_atom": 10, "cohesive_energy_eV_per_atom": 5.47, "band_gap_eV": 0.0, "states_at_fermi_level_per_eV_per_atom": 0.36, "unenhanced_sommerfeld_coefficient_mJ_per_K2_per_mol_of_atoms": 0.85, "density_g_per_cm3": 7.22, "volume_Å3_per_atom": 23.01, "magnetic_order": "antiferromagnetic", "kind_of_order_is_decided_in_this_method": false, "net_moment_μB_per_formula_unit": 0.0, "formation_energy_with_spin_orbit_eV_per_atom": -1.893, "band_gap_with_spin_orbit_eV": 0.0, "states_at_fermi_level_with_spin_orbit_per_eV_per_atom": 0.36, "dimensions_of_bonding": 3, "is_polar": false, "nearest_neighbours_Å": {"Pa–S": 2.78, "Np–S": 2.81}, "neighbours": {"Pa": "8 S at 2.78 Å [PaS₈ cube]", "Np": "8 S (2 at 2.81, 2 at 2.83 and 4 at 2.84 Å) [NpS₈ cube]", "S1": "4 Np at 2.81 Å", "S2": "1 Pa at 2.78 Å and 3 Np (1 at 2.83 and 2 at 2.84 Å)"}, "lowest_mixture_of_other_formulas": [{"formula": "PaNp2S6", "space_group": "Immm", "share_of_atoms": 0.6, "formation_energy_eV_per_atom": -1.948, "structure_is_from": "Alexandria"}, {"formula": "Np3S5", "space_group": "Pnma", "share_of_atoms": 0.267, "formation_energy_eV_per_atom": -2.105, "structure_is_from": "the Materials Project"}, {"formula": "NpS3", "space_group": "P2_1/m", "share_of_atoms": 0.133, "formation_energy_eV_per_atom": -1.451, "structure_is_by_analogy": true}], "energy_above_that_mixture_meV_per_atom": 10}, "notes_on_the_results": {"notes": ["Through its 8 S, Pa shares edges with 12 Np. Through its 8 S, Np shares edges with 3 Pa and 9 Np.", "The formation energy is relative to tetragonal Pa, α-Np and orthorhombic S₈.", "The relaxed crystal is itself among the listed phases, one from Alexandria.", "The magnetic order is undecided, since the lowest states are too close to rank with confidence.", "In its magnetic order, a distortion strains the crystal by up to 0.5% and shifts atoms by up to 0.04 Å, which is averaged out in the structure that is given. Before that averaging, half of Np has 8 S (2 at 2.82, 2 at 2.84 and 4 at 2.86 Å) and half has 8 S (4 at 2.81 and 4 at 2.82 Å).", "Its Fermi level lies about 0.2 eV above a gap of about 0.3 eV, with 2 electrons between them for every 30 atoms. r²SCAN puts the filled 5f levels of protactinium and neptunium too high and the empty ones too low, which can close a gap."]}, "run_times": {"relaxation_and_ground_state": ["The learned potential PET-OMat, first guess at the structure, which DFT may not use (15 atoms): 17 s on 4 vCPUs (AMD EPYC).", "r²SCAN single point (15 atoms, 32 k-points, spin-polarised): 1.7 min on 4 vCPUs (Intel Xeon).", "r²SCAN single point, 14 runs (spin-polarised): from 29 s (15 atoms, 96 k-points, light settings) to 6.1 min (30 atoms, 48 k-points, light settings) on 16 vCPUs, summing to 33 min.", "r²SCAN single point, 2 runs (30 atoms, 128 k-points, spin-polarised): 44 to 56 min each on 32 vCPUs (Intel Xeon).", "r²SCAN relaxation, 3 runs (spin-polarised): from 1.8 min (15 atoms, 160 k-points, 7 steps) to 8.2 min (30 atoms, 72 k-points, 6 steps) on 16 vCPUs, summing to 18 min.", "r²SCAN relaxation, 2 runs (30 atoms, spin-polarised): 29 min (54 k-points, 9 steps) and 2.7 h (128 k-points, 8 steps) on 32 vCPUs (Intel Xeon).", "r²SCAN relaxation, with its SCF unconverged, 2 runs (30 atoms, spin-polarised): 5.7 min (128 k-points) and 8.0 min (54 k-points) on 16 vCPUs.", "r²SCAN single point, with its SCF unconverged (30 atoms, 128 k-points, spin-polarised): 15 min on 16 vCPUs (Intel Xeon).", "r²SCAN single point with band energies (30 atoms, 128 k-points, bands at 109 k-points, spin-polarised): 6.3 min on 16 vCPUs (AMD EPYC).", "r²SCAN single point with density of states (30 atoms, 24 k-points, 192-point k-mesh for the density of states, spin-polarised): 2.7 min on 16 vCPUs (Intel Xeon).", "r²SCAN+SOC single point with density of states (30 atoms, 24 k-points, 192-point k-mesh for the density of states): 95 min on 16 vCPUs (Intel Xeon).", "Together these used 205 vCPU-hours."]}}